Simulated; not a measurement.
{"step": "Ru(CH2C(CH)CH2)(CO)3* → Ru(CO)3* + CH2C(CH)CH2*", "face": "Ru(10-15)", "about": "Part of a network of reactions for the thermal atomic layer deposition of Ru on itself. The slab was cut from the crystal at rev-vdW-DF2's lattice (a = 2.711, c = 4.276 Å), and is 7.2 Å thick, with its lowest 50% of atoms held. It has narrow (0001) terraces, between steps of both close-packed sorts. In rev-vdW-DF2's tests of this slab with Cl, CO and an adatom, a finer k-mesh than the energies' moved an energy of adsorption by up to 0.01 eV (0.6%), a wider cell (where the site was the same) by 0.01 eV (0.6%), and more held layers by 0.13 eV (7.0%), where the percentages are of those energies' mean size.", "method": "Plane-wave PAW DFT in our DFT code. rev-vdW-DF2 made the structures and vibrations, from starts that learned potentials proposed, and r²SCAN+rVV10, optB88-vdW and RPBE are single points on those structures. optB88-vdW is close kin to rev-vdW-DF2, so their agreement shows little, and RPBE has no dispersion, so it binds large fragments too weakly. A star marks what is adsorbed. Each fragment is alone in its cell on a clean face, where a film that grows is crowded and rough. Energies are electronic, with no zero-point energy unless they say so. The slab is Ru100, with its lowest 50 atoms held, in a cell of 1.69 nm² by 25 Å, with a dipole correction. Its k-mesh is 2×2 shifted for structures and 2×2 shifted for energies, which are extrapolated from a Gaussian smearing of 0.2 eV. Each energy had a search for lower electronic states. rev-vdW-DF2's also tested for a magnet, and the other methods have spin only where it found one. Wavenumbers are with the slab held still, so by the reduced mass the stretch of a bond to one of its atoms is too low, by up to about half where that atom is much the lighter. Reactants and products are each at their lowest found, and apart, from runs that aren't among those timed here. Atoms count as bonded within 1.22 times the sum of their covalent radii plus 0.1 Å, and hollows of different stacking aren't told apart.", "search": "The learned potential PET-MAD began 32 scans, and refined the lowest, which it also tried at 24 other places. Another learned potential climbed from 32 copies of the lowest tops. DFT tried 3 of the lowest paths, and a lower one may exist. Moves between sites and conformers are taken to be faster than the step. One calculator jumped between all these structures, which is the likely cause of any warning on its trajectory's energy.", "known_errors": ["Against 15 barriers of small molecules on Ru, Rh, Ir and NiAl, derived from measurements (three are those of functionals that match molecular beams, one of them RPBE), the mean absolute error was 0.41 eV (46% of the mean size) in rev-vdW-DF2, 0.50 (55%) in r²SCAN+rVV10, 0.35 (39%) in optB88-vdW and 0.16 (18%) in RPBE. On average rev-vdW-DF2 put the 7 from the gas 0.56 eV (77%) too low, the 5 splittings on the surface 0.29 eV (31%) too low and the 3 recombinations 0.28 eV (22%) too high. In rev-vdW-DF2, 29 differences between them of over 0.2 eV (0.87 on average) were 58% off, and 86% had the right sign. So rev-vdW-DF2 missed our pass mark (0.2 eV and 25%, with differences under 50% off and 85% right in sign). RPBE met it. Trends between faces are barely tested. No measured case had a halogen, a precursor or a large ligand, or was on Mo or a silicide.", "In all 26 whole reactions that were checked against tabulated enthalpies (of metal halides, carbonyls and RuO₄), all four methods put the way from the gaseous precursor to the film too far uphill, by a mean 1.6 to 1.9 eV a molecule (47% to 57% of the mean size). Their spread doesn't show this error, and how it's shared among the steps is unknown.", "A random 162 steps were searched again on PET-MAD alone, about three times as hard and from another seed. In rev-vdW-DF2 its top was over 0.1 eV lower (about 14% of a typical barrier) in 24, and that much higher in 11. Only 10 of the lower ones were converged saddles that lead to the products, and those were at most 0.5 eV lower.", "As a test of the program alone, VASP made r²SCAN+rVV10 single points on the same structures for 1099 steps of smaller fragments without spin. Its barriers differed from our DFT code's by a mean 0.004 eV (0.6% of their mean size), and by at most 0.03."], "outcome": "The top is a saddle that was converged on DFT's forces, with a negative curvature along its mode. DFT relaxations from its two sides gave the structures before and after it. Those could stop at 0.05 eV/Å, so either may be a shelf and no true minimum.", "top_above_the_reactants_eV": {"rev-vdW-DF2": 0.42, "r²SCAN+rVV10": 0.36, "optB88-vdW": 0.48, "RPBE": 0.58, "range": "0.22 eV, 48% of their mean size (0.12 eV without RPBE)"}, "reaction_energy_eV": {"rev-vdW-DF2": -0.48, "r²SCAN+rVV10": -0.61, "optB88-vdW": -0.38, "RPBE": -0.42, "range": "0.23 eV, 49% of their mean size (0.23 eV without RPBE)", "signs": "agree"}, "rates": {"about": "By transition-state theory, at kT/h over the highest in free energy of the top and the two sides, with no tunnelling, diffusion or count of equivalent paths. Where two fragments meet, a constant is per site, and is to be multiplied by both coverages. The adsorbate's atoms vibrate harmonically on a rigid slab, with imaginary modes and those under 50 cm⁻¹ raised to that, which understates the entropy of what is loosely bound.", "°C": [200, 300, 400], "forward": {"rev-vdW-DF2_zero_point_change_to_the_top_eV": -0.07, "rev-vdW-DF2_prefactor_over_the_top_at_300_°C_per_s": "3.8e+12", "log10_rate_constant_per_s": {"rev-vdW-DF2": [8.8, 9.5, 9.9], "r²SCAN+rVV10": [9.4, 10.0, 10.4], "optB88-vdW": [8.2, 9.0, 9.5], "RPBE": [7.1, 8.1, 8.8], "range": [2.3, 1.9, 1.6], "range_without_RPBE": [1.2, 1.0, 0.9]}}, "backward": {"rev-vdW-DF2_zero_point_change_to_the_top_eV": 0.03, "rev-vdW-DF2_prefactor_over_the_top_at_300_°C_per_s": "2.9e+12", "log10_rate_constant_per_s": {"rev-vdW-DF2": [2.5, 4.3, 5.5], "r²SCAN+rVV10": [1.9, 3.7, 5.0], "optB88-vdW": [3.0, 4.7, 5.8], "RPBE": [1.5, 3.4, 4.8], "range": [1.5, 1.3, 1.0], "range_without_RPBE": [1.1, 1.0, 0.8]}}}, "in_rev-vdW-DF2": {"apart": {"Ru(CH2C(CH)CH2)(CO)3*": "Ru to 5 Ru; C to 1 Ru (×6); O to 1 Ru", "Ru(CO)3*": "Ru to 5 Ru; C to 1 Ru (×2); O to 1 Ru", "CH2C(CH)CH2*": "C to 3 Ru; H to 1 Ru; C to 2 Ru; C to 1 Ru (×2)"}, "along_the_path": {"before": {"eV_against_the_top_on_the_structures_mesh": -0.16, "parting_Ru1–C2_Å": 2.21, "bonded": "Ru to 5 Ru; C to 1 Ru (×5); C to 2 Ru; H to 1 Ru; O to 1 Ru"}, "top": {"eV_against_the_top_on_the_structures_mesh": 0.0, "parting_Ru1–C2_Å": 2.71, "bonded": "Ru to 5 Ru; C to 2 Ru (×2); C to 1 Ru (×4); H to 1 Ru; O to 1 Ru"}, "after": {"eV_against_the_top_on_the_structures_mesh": -0.12, "parting_Ru1–C2_Å": 3.41, "bonded": "Ru to 5 Ru; C to 2 Ru (×2); C to 1 Ru (×4); O to 1 Ru (×2)"}}, "at_the_top": {"bonds_to_the_slab_Å": {"Ru1–Ru(s)": [2.78, 2.86, 2.89, 2.9, 2.95], "C2–Ru(s)": [2.0, 2.52], "C4–Ru(s)": [2.22], "C5–Ru(s)": [2.23, 2.37], "H6–Ru(s)": [1.99], "C8–Ru(s)": [2.19], "C11–Ru(s)": [2.03], "O12–Ru(s)": [2.35], "C13–Ru(s)": [2.04]}, "own_bonds_Å": {"C2–C4": 1.46, "C4–C5": 1.49, "C5–H6": 1.15, "C4–C8": 1.45, "Ru1–C11": 1.99, "C11–O12": 1.23, "Ru1–C13": 1.97, "C13–O14": 1.22, "Ru1–C15": 1.89, "C15–O16": 1.16}, "bader_charge_e": -1.38, "bader_charges_e": {"Ru1": 0.53, "C2": -0.34, "C4": -0.06, "C5": -0.25, "C8": -0.18, "C11": 0.57, "O12": -1.11, "C13": 0.6, "O14": -1.1, "C15": 0.91, "O16": -1.11}, "work_function_eV": {"clean": 4.87, "with_it": 5.01}, "d_band_centre_of_the_bonded_atoms_when_clean_eV": -1.44, "largest_move_of_a_slab_atom_Å": 0.09, "wavenumbers_cm-1": "117i 44 63 83 89 96 122 128 133 195 214 240 309 328 338 371 392 405 410 424 438 476 479 516 516 540 598 642 662 751 818 865 965 1065 1068 1177 1214 1265 1312 1399 1504 1547 1969 2475 2784 2919 2962 3065", "structure_Å": "Ru1 0.00 0.00 1.01; C2 0.04 2.69 1.35; H3 0.62 2.86 2.27; C4 -1.17 3.51 1.29; C5 -2.46 3.07 0.70; H6 -2.62 1.99 1.03; H7 -3.28 3.66 1.16; C8 -1.07 4.86 1.81; H9 -0.32 5.06 2.58; H10 -2.00 5.44 1.91; C11 -1.39 -1.41 1.17; O12 -1.92 -2.30 1.83; C13 1.59 -1.15 1.17; O14 2.14 -2.12 1.66; C15 -0.15 0.32 2.86; O16 -0.26 0.47 4.00; Ru(s) 0.65 -1.14 -1.53; Ru(s) -0.64 1.24 -1.53; Ru(s) -1.97 -0.93 -0.72; Ru(s) 2.65 0.00 -0.14; Ru(s) 1.36 2.36 -0.12; Ru(s) 0.06 4.77 -0.07; Ru(s) -2.00 3.62 -1.42; Ru(s) -3.30 1.39 -0.75; Ru(s) -3.17 -3.18 0.05"}}, "notes": ["Whatever has over nine atoms other than H is in a wider cell than the rest. Each energy is taken against its own cell's clean slab."], "run_times": ["a search for a fragment's poses with the learned potential PET-MAD (116 atoms): 1,899 s on 16 vCPUs (Intel Xeon).", "a search for a step's saddles with the learned potential PET-MAD (116 atoms): 1,763 s on 16 vCPUs (AMD EPYC).", "rev-vdW-DF2 search for a saddle and its ends in our DFT code, with the learned potential PET-MAD choosing the steps, 2 runs (116 atoms): 1,044 to 1,170 s each on 16 vCPUs (AMD EPYC).", "rev-vdW-DF2 relaxation of a slab in our DFT code (100 atoms): 60 s on 16 vCPUs (AMD EPYC).", "rev-vdW-DF2 single point on a slab in our DFT code, with a search for lower electronic states, 3 runs (100 to 116 atoms): 44 to 722 s each on 16 vCPUs (AMD EPYC).", "r²SCAN+rVV10 single point on a slab in our DFT code, with a search for lower electronic states, 2 runs (100 to 116 atoms): 226 to 512 s each on 16 vCPUs (AMD EPYC).", "optB88-vdW single point on a slab in our DFT code, with a search for lower electronic states, 2 runs (100 to 116 atoms): 54 to 132 s each on 16 vCPUs (AMD EPYC).", "RPBE single point on a slab in our DFT code, with a search for lower electronic states, 2 runs (100 to 116 atoms): 59 to 105 s each on 16 vCPUs (Intel Xeon).", "searches for saddles and their ends with a learned potential, and not DFT (116 atoms): 41 s on one shared H100.", "rev-vdW-DF2 force constants of an adsorbate by finite differences in our DFT code, 3 runs (116 atoms): 1,998 to 2,922 s each on 16 vCPUs (Intel Xeon)."]}